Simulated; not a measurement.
{"formula": "PdPtAgB", "space_group": "R3m", "property": "Bader charges", "method": {"name": "r²SCAN, with Bader's analysis of the density", "program": "our DFT code", "known_error": "In our tests on over 100 crystals, our DFT code's and VASP's mean charges of an element differed by 0.01 e in the median, and by about 0.3 e at most, in perchlorates, where our DFT code's match a calculation with all the electrons."}, "notes": ["A Bader charge is not an oxidation state: in a salt it's usually smaller, and in an alloy it also counts how the atoms share the space.", "Our own script averages the atoms' charges, and gives any maximum of the density on a bond between two like atoms of a non-metal or metalloid to those atoms.", "Electrons between the atoms, as in an electride, count as an atom's unless the density has a maximum there.", "The values leave out spin–orbit coupling."], "values": {"mean_charges_e": {"Pd": -0.07, "Pt": -0.43, "Ag": 0.08, "B": 0.42}, "mean_basin_volumes_Å3": {"Pd": 15.9, "Pt": 17.6, "Ag": 18.0, "B": 5.8}}, "structure": {"cell": {"a": 3.138, "c": 20.183}, "sites": [["Pd", "3a", 0, 0, 0], ["Pt", "3a", 0, 0, 0.2209], ["Ag", "3a", 0, 0, 0.7756], ["B", "3a", 0, 0, 0.6059]], "relaxed_in": "r²SCAN", "starting_structure": "a calculated one from the Alexandria database"}, "ground_state": {"method": "r²SCAN", "program": "our DFT code", "energy_above_hull_meV_per_atom": 80, "magnetic_order": "none"}, "run_times": {"this_property": ["Our DFT code, r²SCAN single point with Bader charges (4 atoms, 4,624 k-points): 43 s on 4 vCPUs (AMD EPYC)."]}}